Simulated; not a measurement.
{"formula": "C11H8CdClN3S", "space_group": "P-1", "property": "band gap", "method": {"name": "HSE06, without phonons or spin–orbit coupling, but for the values that name the coupling", "program": "dft", "known_error": "In our tests on 150 semiconductors to which it gave 1 to 4 eV, HSE06 missed the measured gap by 0.3 eV on average, and was up to about 1 eV too narrow in ionic ones."}, "notes": ["HSE06's band edges were sought on its k-mesh, at points where the ground state's bands lie at or near their edges, and where its own levels pointed to a narrower gap. So a place that symmetry doesn't fix is usually taken from those bands, and is only rough.", "Coordinates of k are in the reciprocal axes of the conventional cell."], "structure": {"cell": {"a": 7.56, "b": 9.268, "c": 9.466, "alpha": 104.42, "beta": 105.48, "gamma": 105.06}, "sites": [["Cd", "2i", 0.0216, 0.2917, 0.4163], ["C", "2i", 0.0567, 0.3059, 0.0907], ["C", "2i", 0.1064, 0.8455, 0.9543], ["C", "2i", 0.1085, 0.3643, 0.9798], ["C", "2i", 0.2123, 0.9397, 0.1101], ["C", "2i", 0.2211, 0.0188, 0.4836], ["C", "2i", 0.2723, 0.4999, 0.0287], ["C", "2i", 0.2767, 0.0348, 0.8735], ["C", "2i", 0.3171, 0.5117, 0.2903], ["C", "2i", 0.352, 0.0869, 0.1461], ["C", "2i", 0.3807, 0.5747, 0.1866], ["C", "2i", 0.3835, 0.1365, 0.0255], ["N", "2i", 0.1425, 0.8931, 0.8386], ["N", "2i", 0.1598, 0.3815, 0.244], ["N", "2i", 0.2056, 0.1425, 0.4882], ["H", "2i", 0.0242, 0.3061, 0.8563], ["H", "2i", 0.1859, 0.8996, 0.2028], ["H", "2i", 0.2991, 0.0661, 0.775], ["H", "2i", 0.3116, 0.5435, 0.9411], ["H", "2i", 0.3944, 0.5672, 0.4153], ["H", "2i", 0.4349, 0.1618, 0.2666], ["H", "2i", 0.4903, 0.2512, 0.0497], ["H", "2i", 0.5121, 0.6789, 0.2316], ["S", "2i", 0.2512, 0.8492, 0.477], ["Cl", "2i", 0.2278, 0.547, 0.6512]], "relaxed_in": "r²SCAN+rVV10", "starting_structure": "a measured one from the Crystallography Open Database"}, "values": {"band_gap_eV": 3.59, "gap_type": "indirect", "valence_top_at": "zone-boundary point k = (0.5, −0.5, 0)", "conduction_bottom_at": "zone-boundary point k = (0, 0, 0.5)", "least_direct_gap_eV": 3.69, "least_direct_gap_at": "near k = (−0.39, 0.46, 0.06)", "band_gap_with_spin_orbit_eV": 3.59}, "ground_state": {"method": "r²SCAN+rVV10", "program": "dft", "energy_above_hull_meV_per_atom": 235, "band_gap_eV": 2.76, "magnetic_order": "none"}, "notes_on_the_results": {"notes": ["Spin–orbit coupling doesn't change the gap in r²SCAN on this structure, and so is taken not to change HSE06's.", "The remaining notes are on the crystal's structure and ground state.", "Its volume ends 5% smaller than in the measured structure from which it began. The calculation leaves out thermal and zero-point expansion."]}, "run_times": {"this_property": ["HSE06 single point with band energies (50 atoms, 18 k-points, bands at 7 k-points): 43 s on 32 vCPUs (AMD EPYC).", "r²SCAN single point, 2 runs (50 atoms): 8 s (18 k-points) and 23 s (80 k-points) on 16 vCPUs (AMD EPYC).", "r²SCAN single point with band energies, 2 runs (50 atoms, 18 k-points): 18 s (bands at 53 k-points) and 31 s (bands at 77 k-points) on 16 vCPUs (AMD EPYC).", "r²SCAN+SOC single point with band energies (50 atoms, 18 k-points, with a search for the band edges over many further k-points): 42 s on 16 vCPUs (AMD EPYC).", "Together these used 55 vCPU-minutes.", "Of these, the runs added for a study of the band edges with spin–orbit coupling (methods run: r²SCAN, r²SCAN+SOC) used 33 vCPU-minutes.", "A calculation may also rest on runs that weren't added for it."]}}